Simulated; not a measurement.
{"formula": "Fr2RbZnF6", "space_group": "Fm-3m", "property": "orbital make-up of the electronic states", "method": {"name": "r²SCAN, with Löwdin's projections of the states", "program": "our DFT code", "known_error": "In our tests on 61 crystals, our DFT code and VASP agreed within 0.05 eV on a centre and 1 point on a share nine times in ten, but another choice of orbitals often changes a share by 10 to 60% of itself, and typically moves a centre by 0.1 eV, or by 0.3 for an early metal's d and 0.7 for a metal's p."}, "notes": ["Our DFT code projects the states on free atoms' orbitals, made orthogonal by Löwdin's method, and our own script averages over energy, so counts and shares are approximate.", "A shell's centre is the mean energy of the middle 80% of its filled states, over all its element's atoms, and its marks are the means around their 10% and 90% points. Its count includes its share of the bonds, so a formally empty shell has one too.", "What a shell has below the lowest energy that is counted, as in the 2s bands of N, O and F, is left out, so its count can be short.", "In our tests against measurement (in arXiv:1505.05245 and arXiv:2007.11150), r²SCAN put the d states of Zn and Cd 1.6 to 3.2 eV too high.", "Energies are from the Fermi level, and states are counted down to −12 eV, or −17 for Rb 4p and Zn 3d. A shell may have gaps between its marks, so its centre is a mean and needn't be a level. Weight in a distant band can pull a mark far out, and the centre too.", "Densities of states are of both spins, and are converged to about 5%, except beside narrow peaks and in dips. Those at the Fermi level are averaged over about 0.1 eV, so beside a steep edge they take in its tail.", "The empty d shells of Fr and Rb aren't projected on, though those of Ca, Sr and Ba are. So the other atoms' figures take in part of that weight, and can read up to about a fifth higher than they would beside one of those three.", "The rest of the states lies in shells that aren't named, such as most elements' outer s, or in no orbital, as between the atoms. Most metals' empty p shells aren't projected on, so their neighbours' counts and shares take in part of that weight.", "These states are calculated without spin–orbit coupling, which would split Rb 4p.", "The remaining notes are on the crystal's structure and ground state.", "Nearly all the compounds of Fr from which the hull is built are copies of like elements' compounds, so a missing competing phase is likelier than usual.", "Without a U, r²SCAN can turn an insulating oxide or halide with moments into a metal.", "r²SCAN can give a metal moments that are too large, or that the real one lacks, and can choose the wrong order."], "caution": "The crystal's structure or ground state is in some doubt; see the notes after the results.", "values": {"filled_shells": {"Rb 4p": {"electrons_per_atom": 5.9, "centre_eV": -7.89, "lower_mark_eV": -7.9, "upper_mark_eV": -7.0}, "Zn 3d": {"electrons_per_atom": 9.7, "centre_eV": -4.56, "lower_mark_eV": -5.4, "upper_mark_eV": -1.9}, "F 2p": {"electrons_per_atom": 5.7, "centre_eV": -1.71, "lower_mark_eV": -4.0, "upper_mark_eV": -0.9}}, "states_at_the_fermi_level_per_eV_per_atom": 0.72, "mean_states_per_eV_per_atom_in_ranges_from_the_fermi_level": {"−1.5 to 0 eV": 1.36, "−0.3 to 0 eV": 0.33, "0 to 0.3 eV": 0.33, "0 to 1.5 eV": 0.066}, "shares_at_the_fermi_level_percent": {"F 2p": 72, "Zn 3d": 25, "the rest": 3}, "states_at_the_fermi_level_per_eV_per_atom_of_its_element": {"Zn 3d": 1.78, "F 2p": 0.87}}, "structure": {"cell": {"a": 9.256}, "sites": [["Fr", "8c", 0.25, 0.25, 0.25], ["Rb", "4a", 0, 0, 0], ["Zn", "4b", 0.5, 0.5, 0.5], ["F", "24e", 0.2894, 0, 0]], "relaxed_in": "r²SCAN", "starting_structure": "a guess, made by putting other elements into another crystal's structure, with its cell estimated from like compounds, by learned potentials and a fit to DFT's volumes"}, "ground_state": {"method": "r²SCAN", "program": "our DFT code", "energy_above_hull_meV_per_atom": 0, "magnetic_order": "ferromagnetic", "kind_of_order_is_decided_in_this_method": false}, "notes_on_the_results": {"notes": ["Within 1.5 eV of the Fermi level the density of states, per eV and atom and averaged over about 0.1 eV, is highest (3.40) at −1.45 eV. It stays above half of that from −1.68 to −0.93 eV, which reaches beyond those 1.5 eV. Within 1.5 eV of the Fermi level it is lowest (0.000) at the upper end of that range.", "The remaining notes are on the crystal's structure and ground state.", "The magnetic order is undecided, since the lowest states are too close to rank with confidence.", "The Zn ions lie on a symmetry axis and, by a rough count from the net moment, may have their d level partly filled. Uniform strains that split it led to no clearly lower state, but no run started from a Jahn–Teller distortion that alternates from ion to ion. So r²SCAN could have missed a gap that needs such a distortion, or an order of the orbitals or charges."]}, "run_times": {"this_property": ["Our DFT code, r²SCAN single point with density of states (10 atoms, 7×7×7 k-mesh, 12×12×12 k-mesh for the density of states, spin-polarised): 31 s on 16 vCPUs (Intel Xeon)."]}}